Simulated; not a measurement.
{"formula": "CaNi2F6", "space_group": "P-31m", "property": "band gap", "method": {"name": "HSE06, without phonons or spin–orbit coupling", "program": "dft", "known_error": "In our tests on 44 magnetic insulators of 3d metals, HSE06 missed the measured gap, mostly an edge of absorption, by 0.7 eV on average, and was usually too wide."}, "notes": ["Excitations within a partly filled d shell can absorb light far below this gap.", "The remaining notes are on the crystal's structure and ground state.", "r²SCAN+U can choose the wrong magnetic order, or give one to a crystal that really has none."], "caution": "The crystal's structure or ground state is in some doubt; see the notes after the results.", "values": {"band_gap_eV": 6.37, "gap_type": "direct", "valence_top_at": "L", "conduction_bottom_at": "L", "least_direct_gap_eV": 6.37, "sizes_of_the_largest_moments_within_atomic_spheres_μB": {"Ni": 1.76}}, "structure": {"cell": {"a": 5.188, "c": 4.902}, "sites": [["Ca", "1a", 0, 0, 0], ["Ni", "2d", "1/3", "2/3", 0.5], ["F", "6k", 0.3525, 0, 0.2765]], "relaxed_in": "r²SCAN+U (U = 2.4 eV on Ni)", "starting_structure": "a calculated one from the Alexandria database"}, "ground_state": {"method": "r²SCAN+U", "program": "dft", "energy_above_hull_meV_per_atom": 15, "band_gap_eV": 5.29, "magnetic_order": "ferromagnetic", "kind_of_order_is_decided_in_this_method": false}, "notes_on_the_results": {"notes": ["Both edges belong to the minority spin.", "The remaining notes are on the crystal's structure and ground state.", "The magnetic order is undecided, since the lowest states are too close to rank with confidence.", "The gap depends on the order: in r²SCAN+U and on the same k-points, another state, with opposed spins and no net moment, has a gap that is 0.09 eV wider."]}, "run_times": {"this_property": ["HSE06 single point with band energies (9 atoms, 4×4×4 k-mesh, bands at 4 k-points, spin-polarised): 20 s on 16 vCPUs (AMD EPYC)."]}}